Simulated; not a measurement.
{"formula": "BaH2TeO2F4", "space_group": "Pmn2_1", "property": "Seebeck coefficient against doping and temperature", "of": {"carriers": "electrons"}, "method": {"name": "Boltzmann equation at a constant relaxation time, on r²SCAN's bands with spin–orbit coupling", "program": "The DFT code and BoltzTraP2 26.3.1", "known_error": "In our only tests with gaps over 1 eV in r²SCAN, on three oxides and TiCoSb, whose gaps reach 2.2 eV, it fell short of all 14 measured coefficients, typically by a third. Our checks add no k-points between the lines that a note describes, so a value can occasionally be off by several times what they show, above all where many bands cross near an edge, as in a supercell."}, "notes": ["Each mass is that of one parabolic band with as many electrons and the same conductivity or Seebeck coefficient.", "The values without an axis are for grains of all orientations side by side.", "While one sign of carrier conducts, the coefficient depends on how the relaxation time changes with energy, and not on its length. The second set of values has scattering in proportion to the density of states, which in doped crystals missed measurements by more, nearly always falling short, and sometimes had the wrong sign.", "Doping only moves the Fermi level in the static crystal's bands, which is crude at 10²¹ per cm³. Phonon drag and polarons are left out, and whether the crystal can be so doped or so heated isn't calculated.", "The remaining notes are on the crystal's structure and ground state.", "The gap in r²SCAN is typically 20 to 30% too narrow, by our tests.", "With spin–orbit coupling a gap in r²SCAN is usually too narrow, so it needn't be nearer the real one than the gap without."], "caution": "Some of these results are doubtful; see the notes after them.", "structure": {"cell": {"a": 8.236, "b": 7.057, "c": 4.697}, "sites": [["Ba", "2a", 0, -0.1439, 0], ["H", "4b", 0.2075, 0.4564, -0.0607], ["Te", "2a", 0, 0.3604, 0.3103], ["O", "4b", 0.1695, 0.5139, 0.1167], ["F", "2a", 0, 0.2376, -0.0657], ["F", "2a", 0, 0.6922, 0.5092], ["F", "4b", 0.1699, 0.1314, 0.3455]], "relaxed_in": "r²SCAN", "starting_structure": "a calculated one from the Open Quantum Materials Database"}, "values": {"net_doping_per_cm3": [1e+18, 1e+19, 1e+20, 1e+21], "seebeck_coefficient_microvolt_per_K": {"300 K": [-761, -562, -365, -167], "600 K": [-803, -605, -406, -204], "900 K": [-819, -621, -422, -220]}, "seebeck_coefficient_with_scattering_by_density_of_states_microvolt_per_K": {"300 K": [-717, -519, -327, -161], "600 K": [-803, -604, -406, -211], "900 K": [-829, -631, -432, -233]}, "seebeck_coefficient_by_axis_microvolt_per_K": {"a": {"300 K": [-766, -568, -369, -167], "600 K": [-797, -599, -400, -196], "900 K": [-808, -610, -411, -207]}, "b": {"300 K": [null, null, null, null], "600 K": [null, null, null, null], "900 K": [-835, -636, -439, -246]}, "c": {"300 K": [-776, -578, -380, -184], "600 K": [-824, -625, -427, -226], "900 K": [-838, -640, -441, -239]}}, "conductivity_over_relaxation_time_1e18_per_ohm_m_s": {"300 K": [0.0053, 0.053, 0.53, 5.1], "600 K": [0.0047, 0.047, 0.47, 4.5], "900 K": [0.0041, 0.041, 0.41, 3.9]}, "conductivity_over_relaxation_time_by_axis_1e18_per_ohm_m_s": {"a": {"300 K": [0.01, 0.1, 1.0, 10], "600 K": [0.0091, 0.091, 0.91, 8.7], "900 K": [0.0076, 0.076, 0.76, 7.2]}, "b": {"300 K": [null, null, null, null], "600 K": [null, null, null, null], "900 K": [0.00097, 0.0097, 0.096, 0.91]}, "c": {"300 K": [0.0037, 0.037, 0.37, 3.8], "600 K": [0.0038, 0.038, 0.38, 3.8], "900 K": [0.0037, 0.037, 0.37, 3.6]}}, "fermi_level_above_the_conduction_band_bottom_eV": {"300 K": [-0.16, -0.1, -0.04, 0.03], "600 K": [-0.38, -0.26, -0.14, -0.01], "900 K": [-0.6, -0.42, -0.24, -0.05]}, "conductivity_mass_in_electron_masses": {"300 K": [5.3, 5.3, 5.3, 5.5], "600 K": [6.0, 6.0, 6.1, 6.2], "900 K": [6.9, 6.9, 6.9, 7.2]}, "seebeck_mass_in_electron_masses": {"300 K": [7.9, 7.9, 7.9, 7.2], "600 K": [5.5, 5.5, 5.4, 5.0], "900 K": [4.2, 4.2, 4.1, 3.8]}, "highest_power_factor_over_relaxation_time_1e10_W_per_m_K2_s": {"300 K": 14, "600 K": 19, "900 K": 19}, "doping_at_that_power_factor_per_cm3": {"300 K": 9e+20, "600 K": 1e+21, "900 K": 1e+21}, "seebeck_coefficient_at_that_power_factor_microvolt_per_K": {"300 K": -177, "600 K": -204, "900 K": -220}, "gap_of_these_bands_eV": 5.26}, "ground_state": {"method": "r²SCAN", "program": "dft", "energy_above_hull_meV_per_atom": 38, "magnetic_order": "none"}, "notes_on_the_results": {"notes": ["The electrons are so heavy that they may hop rather than move in bands, which the calculation assumes.", "The bands have a gap of 5.26 eV, against a gap of 5.45 eV without spin–orbit coupling.", "Within 0.3 eV of their bottom, the conduction bands have minima at a point near k = (0, 0.35, 0) (2 valleys, in one spin–orbit branch), at the zone-boundary point k = (0, 0.5, 0) (one valley, in one spin–orbit branch, 0.03 eV higher), at the zone-boundary point k = (0.5, 0, 0.5) (one valley, in one spin–orbit branch, 0.04 eV higher) and at the zone-boundary point k = (0.5, 0.5, 0) (one valley, 0.20 eV higher). Here k is in the reciprocal axes of the conventional cell. Valleys with a barrier of under 15 meV between them count as one. Where the coupling parts the spins, a valley that is named for a point may lie beside it. Where two bands cross, the interpolation can make the crossing look like a valley.", "The sums count the calculated bands' states within 1.2 eV of the band edges, with BoltzTraP2's limit on the Fermi function's argument (fd._FD_XMAX) set to 60. For the second set, our script finds the mean squared velocity at each energy in bins of 0.005 meV, on up to eight randomly shifted k-meshes.", "BoltzTraP2 interpolated the bands from 459 k-points that symmetry leaves distinct, and misses further points near the edges by about 1 meV. The crystal's lattice planes lie up to 8.2 Å apart, so each k-point near a band edge was put on a line of 12 across the zone, at right angles to those planes. As a check, the sums were repeated with lines of half as many, and with a Fourier series that is smoother from one line to the next, each time with other random shifts. That changes the given tables of Seebeck coefficients and conductivities by 5% or less, with a coefficient's size taken as at least 86 μV/K and at most 500. Any that it changes by over 5%, or doesn't give, is null, as is an axis's coefficient wherever its conductivity is. So is any mass or power factor that rests on one, or itself changes by over 10%, or whose best doping isn't settled.", "The highest power factor is sought among the dopings of 10¹⁷ to 10²¹ per cm³ that give the coefficient the carriers' own sign, and leave the Fermi level within 0.5 eV of the gap. At 600 and 900 K it is still rising at one of those limits.", "The remaining notes are on the crystal's structure and ground state.", "The crystal's relaxation moved far from the starting structure."]}, "run_times": {"this_property": ["r²SCAN+SOC single point with band energies, 3 runs (20 atoms, 54 k-points): from 34 s (bands at 9 k-points) to 2.8 min (bands at 186 k-points) on 16 vCPUs (Intel Xeon), summing to 4.3 min.", "r²SCAN+SOC single point with band energies, 2 runs (20 atoms, 54 k-points, bands at 135 k-points): 1.7 to 3.1 min each on 16 vCPUs (Intel Xeon).", "BoltzTraP2, band interpolation and Boltzmann transport, 3 runs (20 atoms, 20 bands): from 39 s (252 irreducible k-points) to 43 s (459 irreducible k-points) on 4 vCPUs (AMD EPYC), summing to 2.0 min.", "BoltzTraP2, band interpolation and search for valleys (20 atoms, 20 bands, 195 irreducible k-points): 2 s on 4 vCPUs (Intel Xeon).", "Together these used 2.6 vCPU-hours."]}}